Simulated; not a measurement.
{"formula": "Fe3Pd5", "space_group": "P4/mmm", "property": "magnetic ground state among collinear orders", "method": {"name": "r²SCAN", "program": "dft", "known_error": "On metals of V to Ni other than oxides and halides in our tests, it told rightly whether a magnet has a net moment or is an antiferromagnet in 82 of 96, made strong magnets' net moments 14% too large on average, and gave moments to 13 of 22 that have no magnetic order. Its competing phases and elements may have used any of our builds. Put on one zero, their energies agreed within 0.13 meV per atom in nine of ten, but about one magnetic run in fifty ended in another state."}, "notes": ["The moments are spins alone, and a site's is that within a sphere whose radius is about 0.4 of its atom's shortest bond.", "A label such as Fe1 counts that element's sites, in the structure's order.", "Moments that are too large can reverse the polarisation's sign, as they do in iron.", "r²SCAN puts the magnetic metals Cr, Fe and Co too low in energy beside many of their compounds, so one that has been made can seem unstable, most of all where that element is among its competing phases.", "In our tests r²SCAN made most magnetic metals' net moments too large, a few by over half. A weak moment can be several times too large, and even a large one may not be real."], "caution": "Some of these results are doubtful; see the notes after them.", "values": {"magnetic_order": "ferromagnetic", "kind_of_order_is_decided_in_this_method": true, "net_moment_μB_per_formula_unit": 11.25, "magnetisation_T": 1.17, "site_moments_μB": {"Fe1": 3.34, "Fe2": 3.31, "Pd1": 0.39, "Pd2": 0.31, "Pd3": 0.33}, "spin_polarisation_at_fermi_level_percent": -59, "list_of_orders": [{"order": "parallel spins", "energy_meV_per_magnetic_atom": 0}, {"order": "spins opposed in none of the Fe1–Fe1 pairs at 2.73 Å, none of the Fe2–Fe2 pairs at 3.71 Å and all of the Fe1–Fe2 pairs at 6.00 Å", "energy_meV_per_magnetic_atom": 25}, {"order": "spins opposed in none of the Fe1–Fe1 pairs at 2.73 Å, all of the Fe2–Fe2 pairs at 3.71 Å and none of the Fe1–Fe2 pairs at 6.00 Å", "energy_meV_per_magnetic_atom": 30}, {"order": "spins opposed in all of the Fe1–Fe1 pairs at 2.73 Å, all of the Fe2–Fe2 pairs at 3.71 Å and half of the Fe1–Fe2 pairs at 6.00 Å", "energy_meV_per_magnetic_atom": 180}]}, "structure": {"cell": {"a": 2.732, "c": 15.044}, "sites": [["Fe", "1a", 0, 0, 0], ["Fe", "2h", 0.5, 0.5, 0.377], ["Pd", "1b", 0, 0, 0.5], ["Pd", "2g", 0, 0, 0.2574], ["Pd", "2h", 0.5, 0.5, 0.1193]], "relaxed_in": "r²SCAN", "starting_structure": "a calculated one from the Alexandria database"}, "ground_state": {"method": "r²SCAN", "program": "dft", "energy_above_hull_meV_per_atom": 3}, "notes_on_the_results": {"notes": ["By their coarse meshes of k-points, the list's energies can be several meV off.", "The polarisation is averaged over about 0.1 eV, and is negative since it favours the minority spin.", "This is the lowest state found from 12 collinear starts. The list's distances and energies, per Fe, are from rougher runs with fewer k-points, on the structure relaxed from parallel spins. With the full k-points, and relaxed only where that promised a gain, the best other state lies 22 meV per Fe higher. The list leaves out further states, from +43 up."]}}